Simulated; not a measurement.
{"formula": "CsCoCl3", "space_group": "P6_3/mmc", "property": "refractive index and optical absorption", "method": {"name": "r²SCAN+U+rVV10 by independent particles, moved to HSE06's gap, without excitons, local fields, phonons or spin–orbit coupling", "program": "dft", "known_error": "We have no test on magnets, and in our tests on 54 other crystals with direct gaps over 1.2 eV, it missed the refractive index measured below the gap by 3% on average."}, "notes": ["In a magnet one shift for all transitions is crude, and those within an ion's own shell, which colour many such crystals, are missing.", "The onsets share the error of HSE06's gap. In our tests on 44 magnetic insulators of 3d metals, HSE06 missed the measured gap, mostly an edge of absorption, by 0.7 eV on average, and was usually too wide.", "The remaining notes are on the crystal's structure and ground state.", "In our tests on five chlorides and bromides, the gap in r²SCAN with a U was up to 1.5 eV too narrow.", "r²SCAN+U+rVV10 can choose the wrong magnetic order, or give one to a crystal that really has none."], "caution": "Some of these results are doubtful; see the notes after them.", "structure": {"cell": {"a": 7.157, "c": 5.947}, "sites": [["Cs", "2c", "1/3", "2/3", 0.25], ["Co", "2a", 0, 0, 0], ["Cl", "6h", 0.8424, 0.6848, 0.25]], "relaxed_in": "r²SCAN+U+rVV10 (U = 2.3 eV on Co)", "starting_structure": "a measured one from the Crystallography Open Database"}, "values": {"refractive_index_at_long_wavelengths": 1.75, "electronic_permittivity": 3.07, "refractive_index_at_589_nm": 1.78, "refractive_index_at_589_nm_by_polarisation": {"across c": 1.77, "along c": 1.8}, "birefringence_at_long_wavelengths": 0.024, "birefringence_at_589_nm": 0.026, "abbe_number": 43, "onset_of_direct_absorption_at_1_per_μm_eV": 4.47, "onset_above_band_gap_eV": 0.12, "onset_of_direct_absorption_at_10_per_μm_eV": 5.25, "direct_absorption_at_589_nm_per_μm": 0, "efficiency_of_an_ideal_solar_cell_0.5_μm_thick_by_direct_absorption_percent": 0.0}, "measured": ["The measured refractive index is 1.772, for light polarised along c (Swanson et al., NBS Monograph 25, Section 6, 1968).", "The measured refractive index is 1.696, for light polarised in the basal plane (Swanson et al., NBS Monograph 25, Section 6, 1968).", "An index that is measured with visible or near-infrared light lies above its long-wavelength limit, and the more so the nearer the light is to the gap."], "ground_state": {"method": "r²SCAN+U+rVV10", "program": "dft", "energy_above_hull_meV_per_atom": 0, "magnetic_order": "antiferromagnetic"}, "notes_on_the_results": {"notes": ["Every transition is moved up by 1.35 eV, which makes the least direct gap 4.37 eV, as in HSE06. That is also its band gap, to within 0.02 eV.", "The transition across r²SCAN+U+rVV10's least direct gap is forbidden or nearly so: its Kane energy 2|p|²/m is under 0.01 eV. No transition at that point up to 3.0 eV higher has a mean Kane energy of 1 eV.", "Some polarisation reaches 1 per μm at 4.44 eV, and at 5.19 eV all of them do, a spread of 0.75 eV. By axis, it is first reached at 4.45 eV across c and 5.19 eV along c. In between, the strongest absorption falls back to 0.86 per μm, at 5.08 eV.", "Up to 11 eV, the mean ε₂, smoothed, has 5 peaks, of which the lowest in energy and the most prominent are 0.45 at 4.7 eV, 1.7 at 6.2 eV, 1.5 at 7.6 eV and 4.8 at 10.4 eV.", "The order of its spins splits polarisations that the given structure makes alike, so the spread of the onsets is unsure, and the birefringence may owe something to that order."]}, "run_times": {"this_property": ["HSE06 single point with band energies (20 atoms, 18 k-points, bands at 7 k-points, spin-polarised): 1.7 min on 16 vCPUs (AMD EPYC).", "r²SCAN+U+rVV10 single point with independent-particle optics, 2 runs (20 atoms, 126 k-points, spin-polarised): 59 s (1 k-point for the optics, 62 empty bands) and 17 min (115 empty bands) on 16 vCPUs (AMD EPYC).", "Together these used 5.2 vCPU-hours."]}}